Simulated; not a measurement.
{"step": "CHCHCCH* → CHCCH* + CH*", "face": "tetragonal MoSi₂(110)", "about": "Part of a network of reactions for the thermal atomic layer deposition of MoSi2 on itself. The slab was cut from the crystal at rev-vdW-DF2's lattice (a = 3.215, c = 7.867 Å), and is 6.8 Å thick, with its lowest 50% of atoms held and Mo and Si outermost. In rev-vdW-DF2 its surface energy is 8% above that of the lowest face that was tried, (112), at chemical potentials midway between those of the film's equilibria with its two neighbouring solids. In rev-vdW-DF2's tests of this slab with Cl, CO and an adatom, a finer k-mesh than the energies' moved an energy of adsorption by up to 0.005 eV (0.2%), a wider cell (where the site was the same) by 0.007 eV (0.3%), and more held layers by 0.04 eV (2.1%), where the percentages are of those energies' mean size. The film is taken to be this form of the crystal, though it may grow in another, or be amorphous.", "method": "Plane-wave PAW DFT in our DFT code. rev-vdW-DF2 made the structures and vibrations, from starts that learned potentials proposed, and r²SCAN+rVV10, optB88-vdW and RPBE are single points on those structures. optB88-vdW is close kin to rev-vdW-DF2, so their agreement shows little, and RPBE has no dispersion, so it binds large fragments too weakly. A star marks what is adsorbed. Each fragment is alone in its cell on a clean face, where a film that grows is crowded and rough. Energies are electronic, with no zero-point energy unless they say so. The slab is Mo28Si56, with its lowest 42 atoms held, in a cell of 1.25 nm² by 22.5 Å, with a dipole correction. Its k-mesh is 2×2 shifted for structures and 3×3 for energies, which are extrapolated from a Gaussian smearing of 0.2 eV. Each energy had a search for lower electronic states. rev-vdW-DF2's also tested for a magnet, and the other methods have spin only where it found one. Wavenumbers are with the slab held still, so by the reduced mass the stretch of a bond to one of its atoms is too low, by up to about half where that atom is much the lighter. Reactants and products are each at their lowest found, and apart, from runs that aren't among those timed here. Atoms count as bonded within 1.22 times the sum of their covalent radii plus 0.1 Å, and hollows of different stacking aren't told apart.", "search": "The learned potential PET-MAD began 18 scans and 40 guesses with the bonds half made, and refined the lowest, which it also tried at 24 other places. Another learned potential climbed from 32 copies of the lowest tops. DFT tried 2 of the lowest paths, and a lower one may exist. Moves between sites and conformers are taken to be faster than the step. One calculator jumped between all these structures, which is the likely cause of any warning on its trajectory's energy.", "known_errors": ["Against 15 barriers of small molecules on Ru, Rh, Ir and NiAl, derived from measurements (three are those of functionals that match molecular beams, one of them RPBE), the mean absolute error was 0.41 eV (46% of the mean size) in rev-vdW-DF2, 0.50 (55%) in r²SCAN+rVV10, 0.35 (39%) in optB88-vdW and 0.16 (18%) in RPBE. On average rev-vdW-DF2 put the 7 from the gas 0.56 eV (77%) too low, the 5 splittings on the surface 0.29 eV (31%) too low and the 3 recombinations 0.28 eV (22%) too high. In rev-vdW-DF2, 29 differences between them of over 0.2 eV (0.87 on average) were 58% off, and 86% had the right sign. So rev-vdW-DF2 missed our pass mark (0.2 eV and 25%, with differences under 50% off and 85% right in sign). RPBE met it. Trends between faces are barely tested. No measured case had a halogen, a precursor or a large ligand, or was on Mo or a silicide.", "A random 162 steps were searched again on PET-MAD alone, about three times as hard and from another seed. In rev-vdW-DF2 its top was over 0.1 eV lower (about 14% of a typical barrier) in 24, and that much higher in 11. Only 10 of the lower ones were converged saddles that lead to the products, and those were at most 0.5 eV lower.", "As a test of the program alone, VASP made r²SCAN+rVV10 single points on the same structures for 1099 steps of smaller fragments without spin. Its barriers differed from our DFT code's by a mean 0.004 eV (0.6% of their mean size), and by at most 0.03."], "outcome": "The top is a saddle that was converged on DFT's forces, with a negative curvature along its mode. DFT relaxations from its two sides gave the structures before and after it. Those could stop at 0.05 eV/Å, so either may be a shelf and no true minimum.", "top_above_the_reactants_eV": {"rev-vdW-DF2": 1.51, "r²SCAN+rVV10": 1.56, "optB88-vdW": 1.55, "RPBE": 1.55, "range": "0.05 eV, 3% of their mean size (0.05 eV without RPBE)"}, "reaction_energy_eV": {"rev-vdW-DF2": -0.42, "r²SCAN+rVV10": -0.57, "optB88-vdW": -0.49, "RPBE": -0.4, "range": "0.17 eV, 36% of their mean size (0.15 eV without RPBE)", "signs": "agree"}, "rates": {"about": "By transition-state theory, at kT/h over the highest in free energy of the top and the two sides, with no tunnelling, diffusion or count of equivalent paths. Where two fragments meet, a constant is per site, and is to be multiplied by both coverages. The adsorbate's atoms vibrate harmonically on a rigid slab, with imaginary modes and those under 50 cm⁻¹ raised to that, which understates the entropy of what is loosely bound.", "°C": [200, 300, 400], "forward": {"rev-vdW-DF2_zero_point_change_to_the_top_eV": -0.13, "rev-vdW-DF2_prefactor_over_the_top_at_300_°C_per_s": "1.9e+13", "log10_rate_constant_per_s": {"rev-vdW-DF2": [-1.5, 1.2, 3.1], "r²SCAN+rVV10": [-2.0, 0.7, 2.7], "optB88-vdW": [-1.9, 0.8, 2.8], "RPBE": [-1.9, 0.9, 2.8], "range": [0.5, 0.5, 0.4], "range_without_RPBE": [0.5, 0.5, 0.4]}}, "backward": {"rev-vdW-DF2_zero_point_change_to_the_top_eV": -0.09, "rev-vdW-DF2_prefactor_over_the_top_at_300_°C_per_s": "2.1e+13", "log10_rate_constant_per_s": {"rev-vdW-DF2": [-6.4, -2.9, -0.4], "r²SCAN+rVV10": [-8.6, -4.7, -1.9], "optB88-vdW": [-7.6, -3.9, -1.2], "RPBE": [-6.6, -3.0, -0.5], "range": [2.2, 1.8, 1.5], "range_without_RPBE": [2.2, 1.8, 1.5]}}}, "in_rev-vdW-DF2": {"apart": {"CHCHCCH*": "C to 1 Mo and 1 Si (×2); C to 1 Mo and 2 Si; C to 1 Mo", "CH*": "C to 2 Mo and 2 Si", "CHCCH*": "C to 1 Mo and 1 Si (×3)"}, "along_the_path": {"before": {"eV_against_the_top_on_the_structures_mesh": -1.48, "parting_C4–C6_Å": 1.42, "bonded": "C to 1 Mo and 1 Si (×2); C to 1 Mo and 2 Si; C to 1 Mo"}, "top": {"eV_against_the_top_on_the_structures_mesh": 0.0, "parting_C4–C6_Å": 2.04, "bonded": "C to 1 Mo and 2 Si (×2); C to 1 Mo and 1 Si; C to 1 Mo"}, "after": {"eV_against_the_top_on_the_structures_mesh": -0.65, "parting_C4–C6_Å": 2.94, "bonded": "C to 1 Mo and 1 Si (×2); C to 1 Mo; C to 2 Mo and 2 Si"}}, "at_the_top": {"bonds_to_the_slab_Å": {"C1–Si(s)": [1.92, 2.41], "C1–Mo(s)": [2.3], "C3–Si(s)": [1.95], "C3–Mo(s)": [2.28], "C4–Mo(s)": [2.13], "C6–Si(s)": [1.86, 1.93], "C6–Mo(s)": [2.31]}, "own_bonds_Å": {"C1–H2": 1.1, "C1–C3": 1.48, "C3–C4": 1.36, "C4–H5": 1.09, "C6–H7": 1.1}, "bader_charge_e": -3.12, "bader_charges_e": {"C1": -0.87, "H2": 0.05, "C3": -0.73, "C4": -0.23, "H5": 0.08, "C6": -1.5, "H7": 0.09}, "work_function_eV": {"clean": 4.45, "with_it": 4.2}, "d_band_centre_of_the_bonded_atoms_when_clean_eV": -0.11, "largest_move_of_a_slab_atom_Å": 0.25, "wavenumbers_cm-1": "412i 237 252 295 349 425 496 504 565 614 656 674 758 857 919 963 1062 1376 2969 3024 3092", "structure_Å": "C1 0.00 0.00 1.50; H2 -0.47 -0.28 2.46; C3 1.00 1.10 1.47; C4 1.21 2.34 1.98; H5 1.01 2.80 2.95; C6 2.76 3.34 1.10; H7 3.08 3.62 2.11; Si(s) 1.85 0.19 -0.03; Si(s) -0.95 0.80 0.03; Mo(s) 0.03 -1.70 -0.05; Mo(s) 0.86 2.76 -0.08; Si(s) 2.55 4.92 0.01; Si(s) 3.67 2.09 0.07"}}, "run_times": ["a search for a fragment's poses with the learned potential PET-MAD (91 atoms): 651 s on 16 vCPUs (AMD EPYC).", "a search for a step's saddles with the learned potential PET-MAD (91 atoms): 701 s on 16 vCPUs (Intel Xeon).", "rev-vdW-DF2 search for a saddle and its ends in our DFT code, with the learned potential PET-MAD choosing the steps (91 atoms): 1,478 s on 16 vCPUs (Intel Xeon).", "rev-vdW-DF2 relaxation of a slab in our DFT code (84 atoms): 23 s on 16 vCPUs (AMD EPYC).", "rev-vdW-DF2 single point on a slab in our DFT code, with a search for lower electronic states, 3 runs (84 to 91 atoms): 35 to 324 s each on 16 vCPUs (AMD EPYC, Intel Xeon).", "r²SCAN+rVV10 single point on a slab in our DFT code, with a search for lower electronic states, 2 runs (84 to 91 atoms): 251 to 288 s each on 16 vCPUs (Intel Xeon).", "optB88-vdW single point on a slab in our DFT code, with a search for lower electronic states, 2 runs (84 to 91 atoms): 63 to 76 s each on 16 vCPUs (Intel Xeon).", "RPBE single point on a slab in our DFT code, with a search for lower electronic states, 2 runs (84 to 91 atoms): 79 to 101 s each on 16 vCPUs (Intel Xeon).", "searches for saddles and their ends with a learned potential, and not DFT (91 atoms): 19 s on one shared H100.", "rev-vdW-DF2 force constants of an adsorbate by finite differences in our DFT code, 2 runs (91 atoms): 302 to 759 s each on 16 vCPUs (AMD EPYC, Intel Xeon)."]}